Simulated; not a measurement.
{"formula": "Rb2Ba2IrO6", "space_group": "C2/m", "property": "altermagnetism and spin splitting", "method": {"name": "r²SCAN", "program": "dft", "known_error": "Its classing of a given order agreed with a second analysis for all 137 antiferromagnets in our tests, so it is as sure as the calculated order and structure."}, "notes": ["These values belong to the calculated collinear order, which may well not be the real one, and another order would have others.", "In the calculated order, spins are opposed in half of the Ir–Ir pairs at 6.27 Å and in all at 6.47 Å. The real crystal's pattern can be another.", "The values leave out spin–orbit coupling.", "The remaining notes are on the crystal's structure and ground state.", "With spin–orbit coupling a gap in r²SCAN is usually too narrow, so it needn't be nearer the real one than the gap without.", "The magnetic orders were compared without spin–orbit coupling, which is strong on Ir, and can change which is lowest.", "r²SCAN can choose the wrong magnetic order, or give one to a crystal that really has none."], "caution": "The crystal's structure or ground state is in some doubt; see the notes after the results.", "structure": {"cell": {"a": 6.472, "b": 10.736, "c": 6.751, "beta": 104.88}, "sites": [["Rb", "4g", 0, 0.1589, 0], ["Ba", "4h", 0, 0.3386, 0.5], ["Ir", "2c", 0, 0, 0.5], ["O", "4i", 0.1954, 0, 0.3202], ["O", "8j", 0.1744, 0.1309, 0.6658]], "relaxed_in": "r²SCAN", "starting_structure": "a calculated one from the Alexandria database"}, "values": {"is_altermagnet": false, "largest_spin_moment_within_a_sphere_μB": 1.19}, "ground_state": {"method": "r²SCAN", "program": "dft", "energy_above_hull_meV_per_atom": 56, "magnetic_order": "antiferromagnetic"}, "notes_on_the_results": {"notes": ["It isn't an altermagnet, since a translation takes one spin's atoms to the other's, which makes the two spins' bands the same at every k-point. None of the orders that were searched is one.", "The remaining notes are on the crystal's structure and ground state.", "Without a U, the gap in r²SCAN of a compound with moments on an open d shell can be several times too narrow."]}}